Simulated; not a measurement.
{"formula": "Sr3PdSn3", "space_group": "C2/m", "property": "electric field gradients and quadrupole couplings", "method": {"name": "r²SCAN", "program": "our DFT code", "known_error": "In our tests on 74 crystals, 83 quadrupole couplings of various elements lay typically 10% from the measured ones, and within 25% four times in five, though small ones can be far off."}, "notes": ["The gradients are for atoms at rest. Vzz is the tensor's principal value of largest size. A coupling is the size of eQVzz/h, for the isotope's tabulated quadrupole moment Q (Stone, IAEA, INDC(NDS)-0833, 2021). A site's number counts its element's sites in the structure's order.", "Spin–orbit coupling is left out, which can move the gradients at and beside Sn. In our tests it moved some heavy elements' by next to nothing, and Bi's in Bi₂Se₃ by over half.", "The gradient at Pd is what is left of large parts that cancel. In our repeats of gradients over 0.3 × 10²¹ V/m² that passed our other checks, our DFT code's and VASP's sizes differed by over a quarter at 3 of 36 sites of Pd and 12 of 55 of Pt."], "caution": "Some of these results are doubtful; see the notes after them.", "structure": {"cell": {"a": 11.802, "b": 4.87, "c": 15.872, "beta": 110.13}, "sites": [["Sr", "4i", 0.0314, 0, 0.3851], ["Sr", "4i", 0.0986, 0, 0.9195], ["Sr", "4i", 0.245, 0, 0.2357], ["Pd", "4i", 0.2534, 0, 0.6021], ["Sn", "4i", 0.353, 0, 0.4614], ["Sn", "4i", 0.3877, 0, 0.922], ["Sn", "4i", 0.4578, 0, 0.76]], "relaxed_in": "r²SCAN", "starting_structure": "a calculated one from the Alexandria database"}, "values": {"sites": {"Sr1": {"Vzz_1e21_V_per_m2": 1.3, "asymmetry": 0.26, "isotope": "87Sr", "quadrupole_coupling_size_MHz": 9.58, "highest_NQR_line_MHz": 1.59}, "Sr2": {"Vzz_1e21_V_per_m2": -1.06, "asymmetry": 0.94, "isotope": "87Sr", "quadrupole_coupling_size_MHz": 7.8, "highest_NQR_line_MHz": 1.2}, "Sr3": {"Vzz_1e21_V_per_m2": -1.77, "asymmetry": 0.74, "isotope": "87Sr", "quadrupole_coupling_size_MHz": 13.0, "highest_NQR_line_MHz": 2.07}, "Pd": {"Vzz_1e21_V_per_m2": 5.88, "asymmetry": 0.2, "Vzz_axis": "towards a neighbouring Sn", "isotope": "105Pd", "quadrupole_coupling_size_MHz": 93.8, "highest_NQR_line_MHz": 27.9}, "Sn1": {"Vzz_1e21_V_per_m2": 15.0, "asymmetry": 0.69}, "Sn2": {"Vzz_1e21_V_per_m2": 15.1, "asymmetry": 0.93}, "Sn3": {"Vzz_1e21_V_per_m2": 17.9, "asymmetry": 0.26}}}, "ground_state": {"method": "r²SCAN", "program": "our DFT code", "energy_above_hull_meV_per_atom": 17, "magnetic_order": "none"}, "notes_on_the_results": {"notes": ["By Löwdin's projections, Pd's d orbitals hold 9.36 electrons, and dxy + dx²−y² − (dxz + dyz)/2 − dz² is −0.02, with z along the axis of Vzz. These counts move charge from anions to cations, so they compare only between sites with like neighbours, and to about 0.03 electron. A positive imbalance makes Vzz more positive, but uneven p orbitals, which aren't counted, often outweigh it.", "At Sr1, Sr2, Sr3, Sn1, Sn2 and Sn3, a coarser mesh of k-points may change the gradient by up to a quarter, or by 0.04 × 10²¹ V/m² where it is small.", "Where the asymmetry is near 1, Vzz's sign and axis say little."]}, "run_times": {"this_property": ["Our DFT code, r²SCAN single point with electric field gradients, 2 runs (14 atoms): 19 s (240 k-points) and 25 s (432 k-points) on 16 vCPUs (AMD EPYC).", "Our DFT code, r²SCAN single point (14 atoms, 240 k-points): 25 s on 16 vCPUs (AMD EPYC).", "Together these used 18 vCPU-minutes."]}}